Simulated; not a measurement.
{"material": "amorphous Sb₄₃Si₂₀Te₃₇", "nominal_atomic_percent": {"Sb": 43.0, "Si": 20.0, "Te": 37.0}, "how_its_cells_were_made": "A learned potential (a NEP) cooled 6 melts of about 100 atoms (starting temperature 1200 K) at 0.7 K/ps, under 0.3 GPa, and another, PET-MAD, annealed them. VASP, in r²SCAN+rVV10 without spin, then relaxed each glass's atoms and volume at 0 K. The melts were cooled under a load, which was chosen to bring six trial glasses near their measured densities. So fast a quench leaves more disorder than a real glass has, and the composition may really crystallise or unmix.", "cells": 6, "density": {"method": "The volume that VASP's r²SCAN+rVV10 gave after the learned potential's quench.", "known_error": "It was about 4% under the measured density in 32 chalcogenide glasses and films.", "g_per_cm3": 5.27}, "thermal_conductivity": {"method": "Calculated by the harmonic theory of Allen and Feldman, in r²SCAN+rVV10 without spin, by our plane-wave PAW DFT code. That relaxed each cell's atoms again at its volume, to 0.003 eV/Å, and found its force constants by perturbation theory, at 300 eV and Γ. They were interpolated to 4×4×4 wavevectors, with the long-ranged forces of the Born charges. Those forces are left out in cells 1, 2 and 5, where the filled and empty levels at that k-point, which may be a defect's, lie within 0.5 eV, and the levels there are smeared by 0.05 eV. A mode's diffusivity sums its couplings to the others by the heat flux, and we gave that sum's delta function a Gaussian's standard deviation of 0.32 to 0.35 meV, which is four spacings of the lower half of the modes. The modes have Bose–Einstein statistics, and the structure is frozen at every temperature. Anharmonicity, the long free paths of sound waves, any electrons' heat and a film's interfaces are left out.", "known_error": "It usually reads low, and it failed its check on changes. For about 35 chalcogenide glasses and films at room temperature, it gave a median of about 0.75 of the measured value, and 0.6 to 1.15 for eight in ten. Most bulk selenides read about 0.7, as did Ge₂Sb₂Te₅, the best-measured film, while one laboratory's films and two Te-rich glasses mostly read high. It followed the changes among bulk Ge–Ga–Se glasses, but among like tellurides it did worse than assuming none. Other temperatures are unchecked, and many such glasses soften or crystallise below 600 K.", "numerical_tests": "In tests on about ten chalcogenide cells, another k-point moved the value at 300 K by up to 4%, and the recommended 500 eV by about 1% at most. Leaving out the Born charges' forces lowered it by 2 to 6%. VASP's force constants, with our own sum, gave 7% more in one cell. Twice the atoms moved GeSe₂'s by −1 ± 3%.", "at_300_k_w_per_m_k": 0.131, "its_standard_error_over_the_cells": 0.004, "by_cell_at_300_k_w_per_m_k": {"1": 0.125, "2": 0.122, "3": 0.123, "4": 0.136, "5": 0.142, "6": 0.14}, "thermal_diffusivity_at_300_k_mm2_per_s": 0.111, "by_temperature_w_per_m_k": {"100 K": 0.123, "150 K": 0.128, "200 K": 0.13, "250 K": 0.131, "300 K": 0.131, "400 K": 0.132, "500 K": 0.132, "600 K": 0.132}}, "minimum_thermal_conductivity": {"method": "Cahill and Pohl's formula, for comparison, with the speeds of sound from Voigt's averages of VASP's r²SCAN+rVV10 elastic constants. For those a learned potential proposed how the ions follow a strain.", "known_error": "It reads high. For about 35 chalcogenides, the value at 300 K was a median 1.3 times the measured one, and 1.1 to 2.1 for eight in ten. Such cells' Young's moduli average about 14% under the measured ones, so the speeds are probably a little low.", "longitudinal_and_transverse_speeds_km_per_s": [2.45, 1.37], "at_300_k_w_per_m_k": 0.28, "at_high_temperature_w_per_m_k": 0.28}, "thermodynamics": {"method": "Our harmonic sums over the same r²SCAN+rVV10 modes of our DFT code, at constant volume.", "known_error": "They weren't checked against measurements. They leave out anharmonicity, expansion, the glass transition and the configurational entropy.", "heat_capacity_j_per_g_k": {"100 K": 0.173, "150 K": 0.198, "200 K": 0.212, "250 K": 0.22, "300 K": 0.224, "400 K": 0.23, "500 K": 0.232, "600 K": 0.234}, "vibrational_entropy_at_300_k_j_per_k_and_mole_of_atoms": 43.7, "zero_point_energy_mev_per_atom": 25.7}, "vibrations": {"method": "Our sums over the same harmonic r²SCAN+rVV10 modes and Allen–Feldman diffusivities of our DFT code, with the cells pooled. A participation ratio is 1 where all atoms share a mode's energy equally.", "known_error": "They weren't checked against measurements. In four cells of various glasses, VASP's wavenumbers agreed within about 5 cm⁻¹ (root mean square). So small a cell describes the lowest band poorly, and overstates a localised mode's participation ratio.", "columns": ["per cent of the modes", "their mean diffusivity in mm²/s", "per cent of the conductivity at 300 K", "their mean participation ratio at Γ", "per cent of the infrared intensity at Γ, by the Born charges of cells 3, 4 and 6"], "by_wavenumber_per_cm": {"0 to 50": [19.6, 0.282, 52.6, 0.4, 6.7], "50 to 100": [30.1, 0.134, 38.0, 0.38, 19.1], "100 to 150": [18.5, 0.037, 6.3, 0.18, 26.9], "150 to 200": [13.4, 0.019, 2.4, 0.13, 9.7], "200 to 250": [1.8, 0.002, 0.0, 0.1, 1.4], "250 to 300": [2.6, 0.003, 0.1, 0.06, 6.3], "300 to 350": [6.6, 0.009, 0.4, 0.04, 20.7], "350 to 400": [2.8, 0.006, 0.1, 0.04, 5.7], "400 to 450": [2.2, 0.002, 0.0, 0.05, 1.8], "450 to 500": [2.1, 0.003, 0.0, 0.04, 1.6], "500 to 550": [0.3, 0.001, 0.0, 0.03, 0.2]}}, "dielectric_response": {"method": "Perturbation theory in r²SCAN+rVV10 by our DFT code, on one shifted k-point, with the ions' part from the harmonic modes at Γ. One soft mode can dominate that part in a cell, so these are medians over cells 3, 4 and 6.", "known_error": "These weren't checked against measurements, and defect levels in a quenched cell's gap can inflate them. In 99 chalcogenide cells the electronic constant was a median 6% above that of a method in VASP, and the static one 9%. In cells 3, 4 and 6, the program warned that the k-points may be too few for this response.", "electronic_dielectric_constant": 18.0, "static_dielectric_constant": 28.3, "mean_born_charges_e": {"Sb": 1.11, "Si": 0.95, "Te": -1.78}}, "run_times": ["r²SCAN+rVV10 relaxation, perturbation theory and Allen–Feldman sums in our DFT code, 3 runs (98 to 102 atoms): 964 to 2,603 s each on 16 vCPUs (AMD EPYC).", "r²SCAN+rVV10 relaxation, perturbation theory with a field and Allen–Feldman sums in our DFT code, 3 runs (98 to 102 atoms): 969 to 2,871 s each on 16 vCPUs (AMD EPYC)."]}